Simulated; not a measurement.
{"formula": "V2Ga5", "space_group": "P4/mbm", "property": "Bader charges", "method": {"name": "r²SCAN, with Bader's analysis of the density", "program": "our DFT code", "known_error": "In our tests on over 100 crystals, our DFT code's and VASP's mean charges of an element differed by 0.01 e in the median, and by about 0.3 e at most, in perchlorates, where our DFT code's match a calculation with all the electrons."}, "notes": ["Sites are numbered by element in the order of the structure's list, and are given only where an element's atoms differ by 0.05 e or more.", "A Bader charge is not an oxidation state: in a salt it's usually smaller, and in an alloy it also counts how the atoms share the space.", "Our own script averages the atoms' charges, and gives any maximum of the density on a bond between two like atoms of a non-metal or metalloid to those atoms.", "Electrons between the atoms, as in an electride, count as an atom's unless the density has a maximum there."], "caution": "The crystal's structure or ground state is in some doubt; see the notes after the results.", "structure": {"cell": {"a": 8.952, "c": 2.699}, "sites": [["V", "4g", 0.1797, 0.6797, 0], ["Ga", "2c", 0, 0.5, 0.5], ["Ga", "8j", 0.06, 0.2038, 0.5]], "relaxed_in": "r²SCAN", "starting_structure": "a measured one from the Crystallography Open Database"}, "values": {"mean_charges_e": {"V": 0.78, "Ga": -0.31}, "charges_of_unlike_sites_e": {"Ga1": -0.35, "Ga2": -0.3}, "mean_basin_volumes_Å3": {"V": 11.4, "Ga": 17.1}}, "ground_state": {"method": "r²SCAN", "program": "our DFT code", "energy_above_hull_meV_per_atom": 0, "magnetic_order": "antiferromagnetic"}, "notes_on_the_results": {"notes": ["The remaining notes are on the crystal's structure and ground state.", "Only some starts reach its moments, and DFT often gives such a metal moments that the real one lacks, so this one's may not be real."]}, "run_times": {"this_property": ["Our DFT code, r²SCAN single point with Bader charges (28 atoms, 192 k-points, spin-polarised): 42 s on 16 vCPUs (AMD EPYC)."]}}